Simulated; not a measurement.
{"series": "Capture at the (0/-1) level of defects on a site of Sn in rutile SnO₂", "what_changes": "the atom that is put in", "about": "These values are gathered from the members' own records, and the series may have further members that aren't given here. A pair of members is compared in the methods that have both. The methods disagree on it if two put it in opposite orders, each by more than any stated margin, and it's otherwise too close to tell if one is within that margin. Signs are counted likewise. A percentage is null where the mean size is within the margin. Agreement between methods doesn't show that they're right.", "quantities": [{"quantity": "the level above the valence band, in eV", "methods_and_checks": ["DFT, in supercells of 120 to 224 sites, with the screened hybrid HSE06, r²SCAN with 1/ε∞ of exact exchange (DD-r²SCAN), the middle-range hybrid HISS and plain r²SCAN. Each has its own band edges and its own curves, along the line between the two charges' minima. A small v is a vacancy. HSE06's levels passed their lab check, missing 55 measured ones, mostly in Si, Ge and GaN, by 0.13 eV on average (10% of the gap), while HISS's and r²SCAN's failed it. HSE06's differences within a host missed by 0.14 eV, nearly their own mean size, its only three in oxides were about 0.4 eV too shallow, and no gate oxide or silicon nitride was checked."], "members": [{"member": "Mg_Sn", "note": "Its own record has further notes.", "DD-r²SCAN": 1.62, "HISS": 1.63, "r²SCAN": 0.04}, {"member": "Al_Sn", "note": "Its own record has further notes.", "DD-r²SCAN": 1.42, "HISS": 1.42}, {"member": "Ca_Sn", "note": "Its own record has further notes.", "HSE06": 0.89, "DD-r²SCAN": 1.56, "HISS": 1.56, "r²SCAN": 0.06}, {"member": "Sc_Sn", "note": "Its own record has further notes.", "HSE06": 0.58, "DD-r²SCAN": 1.24, "HISS": 1.23, "r²SCAN": 0.11}, {"member": "V_Sn", "note": "It's outside the gap in r²SCAN.", "HSE06": 2.75, "DD-r²SCAN": 3.0, "HISS": 2.89, "r²SCAN": 2.31}, {"member": "Cr_Sn", "HSE06": 1.65, "DD-r²SCAN": 1.82, "HISS": 1.76, "r²SCAN": 1.28}, {"member": "Mn_Sn", "note": "Its own record has further notes. It's outside the gap in r²SCAN.", "HSE06": 2.37, "DD-r²SCAN": 2.68, "HISS": 2.53, "r²SCAN": 2.14}, {"member": "Fe_Sn", "HSE06": 0.93, "DD-r²SCAN": 1.14, "r²SCAN": 0.77}, {"member": "Ni_Sn", "note": "Its own record has further notes.", "HSE06": 1.31, "DD-r²SCAN": 1.52, "HISS": 1.52, "r²SCAN": 1.08}, {"member": "Cu_Sn", "note": "Its own record has further notes.", "DD-r²SCAN": 1.43, "HISS": 1.44}, {"member": "Zn_Sn", "note": "Its own record has further notes.", "HSE06": 0.99, "DD-r²SCAN": 1.68}, {"member": "Ga_Sn", "note": "Its own record has further notes.", "HSE06": 0.69, "DD-r²SCAN": 1.36, "HISS": 1.37}, {"member": "Y_Sn", "DD-r²SCAN": 1.19, "HISS": 1.18}, {"member": "Rh_Sn", "HSE06": 2.19, "DD-r²SCAN": 2.65, "HISS": 2.51, "r²SCAN": 1.65}, {"member": "Pd_Sn", "note": "It's outside the gap in r²SCAN.", "HSE06": 2.8, "DD-r²SCAN": 3.16, "HISS": 3.14, "r²SCAN": 2.16}, {"member": "Ag_Sn", "HSE06": 1.42, "DD-r²SCAN": 1.74, "HISS": 1.71}, {"member": "Cd_Sn", "note": "Its own record has further notes.", "HSE06": 0.92, "DD-r²SCAN": 1.38}, {"member": "In_Sn", "DD-r²SCAN": 1.19, "HISS": 1.19}, {"member": "Au_Sn", "note": "Its own record has further notes. It's outside the gap in r²SCAN.", "HSE06": 2.53, "DD-r²SCAN": 2.89, "HISS": 2.97, "r²SCAN": 1.83}, {"member": "Hg_Sn", "HSE06": 1.58, "DD-r²SCAN": 2.07, "HISS": 2.0, "r²SCAN": 0.96}, {"member": "Bi_Sn", "HSE06": 2.5, "DD-r²SCAN": 3.06, "HISS": 3.06, "r²SCAN": 1.72}]}, {"quantity": "the mean of the two charges' relaxation energies, in eV", "methods_and_checks": ["DFT, in supercells of 120 to 224 sites, with the screened hybrid HSE06, r²SCAN with 1/ε∞ of exact exchange (DD-r²SCAN), the middle-range hybrid HISS and plain r²SCAN. Each has its own band edges and its own curves, along the line between the two charges' minima. A small v is a vacancy. These missed their lab check: 20 in HSE06, mostly in GaN, were too large by 0.17 eV on average (53% of their mean), as an offset and not a factor, though changes within a host were good to 28%."], "members": [{"member": "Mg_Sn", "note": "Its own record has further notes.", "DD-r²SCAN": 1.31, "HISS": 1.43, "r²SCAN": 0.32}, {"member": "Al_Sn", "note": "Its own record has further notes. HSE06's and r²SCAN's rest on an extended curve.", "HSE06": 1.15, "DD-r²SCAN": 1.23, "HISS": 1.42}, {"member": "Ca_Sn", "note": "Its own record has further notes. HSE06's rests on an extended curve.", "HSE06": 1.13, "DD-r²SCAN": 1.29, "HISS": 1.4, "r²SCAN": 0.34}, {"member": "Sc_Sn", "note": "Its own record has further notes. HSE06's and DD-r²SCAN's rest on an extended curve.", "HSE06": 1.16, "DD-r²SCAN": 1.3, "HISS": 1.4}, {"member": "V_Sn", "note": "r²SCAN's rests on an extended curve.", "HSE06": 0.87, "DD-r²SCAN": 0.93, "HISS": 0.99, "r²SCAN": 0.68}, {"member": "Cr_Sn", "HSE06": 0.85, "DD-r²SCAN": 0.9, "HISS": 0.96, "r²SCAN": 0.74}, {"member": "Mn_Sn", "note": "Its own record has further notes. r²SCAN's rests on an extended curve.", "HSE06": 1.11, "DD-r²SCAN": 1.16, "HISS": 1.23, "r²SCAN": 0.92}, {"member": "Fe_Sn", "DD-r²SCAN": 0.9, "HISS": 1.01, "r²SCAN": 0.86}, {"member": "Ni_Sn", "note": "Its own record has further notes.", "HSE06": 0.89, "HISS": 1.01}, {"member": "Cu_Sn", "note": "Its own record has further notes. HSE06's and r²SCAN's rest on an extended curve.", "HSE06": 1.0, "DD-r²SCAN": 1.16, "HISS": 1.24}, {"member": "Zn_Sn", "note": "Its own record has further notes.", "DD-r²SCAN": 1.31, "HISS": 1.42}, {"member": "Ga_Sn", "note": "Its own record has further notes. HSE06's and r²SCAN's rest on an extended curve.", "HSE06": 1.18, "DD-r²SCAN": 1.23, "HISS": 1.42, "r²SCAN": 0.32}, {"member": "Y_Sn", "note": "HSE06's, DD-r²SCAN's and HISS's rest on an extended curve.", "HSE06": 1.16, "DD-r²SCAN": 1.3}, {"member": "Rh_Sn", "HSE06": 0.69, "DD-r²SCAN": 0.72, "HISS": 0.77, "r²SCAN": 0.62}, {"member": "Pd_Sn", "note": "HSE06's and r²SCAN's rest on an extended curve.", "HSE06": 1.08, "DD-r²SCAN": 1.14, "r²SCAN": 0.92}, {"member": "Ag_Sn", "HSE06": 0.85, "HISS": 0.95, "r²SCAN": 0.71}, {"member": "Cd_Sn", "note": "Its own record has further notes.", "r²SCAN": 0.49}, {"member": "In_Sn", "note": "HSE06's and DD-r²SCAN's rest on an extended curve.", "HSE06": 1.16, "DD-r²SCAN": 1.29, "HISS": 1.38}, {"member": "Au_Sn", "note": "Its own record has further notes. r²SCAN's rests on an extended curve.", "DD-r²SCAN": 1.13, "r²SCAN": 0.89}, {"member": "Hg_Sn", "HSE06": 0.77, "DD-r²SCAN": 0.81, "HISS": 0.87, "r²SCAN": 0.67}, {"member": "Bi_Sn", "HSE06": 0.75, "DD-r²SCAN": 0.84, "HISS": 0.93, "r²SCAN": 0.62}]}, {"quantity": "the classical barrier to capturing an electron, in eV, where the level is in the gap and the curves give one under 2.5", "methods_and_checks": ["DFT, in supercells of 120 to 224 sites, with the screened hybrid HSE06, r²SCAN with 1/ε∞ of exact exchange (DD-r²SCAN), the middle-range hybrid HISS and plain r²SCAN. Each has its own band edges and its own curves, along the line between the two charges' minima. A small v is a vacancy. These missed their lab check: half of 16 in HSE06 were 0.12 to 2.3 eV where the measured activation energy is under 0.09, so a high one doesn't show that the real capture is slow."], "members": [{"member": "Mg_Sn", "note": "Its own record has further notes. HSE06's, DD-r²SCAN's and r²SCAN's rest on an extended curve.", "HSE06": 0.07}, {"member": "Al_Sn", "note": "Its own record has further notes."}, {"member": "Ca_Sn", "note": "Its own record has further notes. HSE06's, DD-r²SCAN's and HISS's rest on an extended curve.", "HSE06": 0.09}, {"member": "Sc_Sn", "note": "Its own record has further notes. r²SCAN's rests on an extended curve."}, {"member": "V_Sn", "DD-r²SCAN": 0.0, "HISS": 0.01}, {"member": "Cr_Sn", "HSE06": 0.03, "r²SCAN": 0.02}, {"member": "Mn_Sn", "note": "Its own record has further notes. DD-r²SCAN's and HISS's rest on an extended curve.", "HSE06": 0.09, "DD-r²SCAN": 0.0, "HISS": 0.01}, {"member": "Fe_Sn", "r²SCAN": 0.0}, {"member": "Ni_Sn", "note": "Its own record has further notes. HSE06's, DD-r²SCAN's and HISS's rest on an extended curve.", "r²SCAN": 0.0}, {"member": "Cu_Sn", "note": "Its own record has further notes. HISS's rests on an extended curve."}, {"member": "Zn_Sn", "note": "Its own record has further notes. HSE06's rests on an extended curve.", "HSE06": 0.06}, {"member": "Ga_Sn", "note": "Its own record has further notes. r²SCAN's rests on an extended curve."}, {"member": "Y_Sn"}, {"member": "Rh_Sn", "HSE06": 0.0}, {"member": "Pd_Sn", "note": "DD-r²SCAN's and HISS's rest on an extended curve.", "DD-r²SCAN": 0.02, "HISS": 0.02}, {"member": "Ag_Sn", "HSE06": 0.07, "r²SCAN": 0.01}, {"member": "Cd_Sn", "note": "Its own record has further notes. HSE06's, DD-r²SCAN's and r²SCAN's rest on an extended curve."}, {"member": "In_Sn"}, {"member": "Au_Sn", "note": "Its own record has further notes.", "DD-r²SCAN": 0.0, "HISS": 0.01}, {"member": "Hg_Sn", "note": "HSE06's, DD-r²SCAN's, HISS's and r²SCAN's rest on an extended curve.", "HSE06": 0.09, "r²SCAN": 0.01}, {"member": "Bi_Sn", "note": "DD-r²SCAN's rests on an extended curve.", "HSE06": 0.05, "DD-r²SCAN": 0.0, "HISS": 0.0}]}, {"quantity": "the classical barrier to capturing a hole, in eV, where the level is in the gap and the curves give one under 2.5", "methods_and_checks": ["DFT, in supercells of 120 to 224 sites, with the screened hybrid HSE06, r²SCAN with 1/ε∞ of exact exchange (DD-r²SCAN), the middle-range hybrid HISS and plain r²SCAN. Each has its own band edges and its own curves, along the line between the two charges' minima. A small v is a vacancy. These missed their lab check: half of 16 in HSE06 were 0.12 to 2.3 eV where the measured activation energy is under 0.09, so a high one doesn't show that the real capture is slow."], "members": [{"member": "Mg_Sn", "note": "Its own record has further notes. HSE06's, DD-r²SCAN's and HISS's rest on an extended curve.", "HSE06": 0.0, "DD-r²SCAN": 0.03, "HISS": 0.01, "r²SCAN": 0.06}, {"member": "Al_Sn", "note": "Its own record has further notes. HSE06's, DD-r²SCAN's, HISS's and r²SCAN's rest on an extended curve.", "HSE06": 0.02, "DD-r²SCAN": 0.01, "HISS": 0.0, "r²SCAN": 0.02}, {"member": "Ca_Sn", "note": "Its own record has further notes. HSE06's, DD-r²SCAN's and HISS's rest on an extended curve.", "HSE06": 0.01, "DD-r²SCAN": 0.02, "HISS": 0.01, "r²SCAN": 0.06}, {"member": "Sc_Sn", "note": "Its own record has further notes. HSE06's, DD-r²SCAN's and HISS's rest on an extended curve.", "HSE06": 0.06, "DD-r²SCAN": 0.0, "HISS": 0.0, "r²SCAN": 0.03}, {"member": "V_Sn"}, {"member": "Cr_Sn", "note": "DD-r²SCAN's rests on an extended curve."}, {"member": "Mn_Sn", "note": "Its own record has further notes."}, {"member": "Fe_Sn", "note": "HSE06's, DD-r²SCAN's and HISS's rest on an extended curve.", "HSE06": 0.0, "DD-r²SCAN": 0.05, "HISS": 0.01, "r²SCAN": 0.0}, {"member": "Ni_Sn", "note": "Its own record has further notes.", "HSE06": 0.07, "HISS": 0.08, "r²SCAN": 0.04}, {"member": "Cu_Sn", "note": "Its own record has further notes. HSE06's, DD-r²SCAN's, HISS's and r²SCAN's rest on an extended curve.", "HSE06": 0.01, "DD-r²SCAN": 0.02, "HISS": 0.01, "r²SCAN": 0.01}, {"member": "Zn_Sn", "note": "Its own record has further notes. HSE06's, DD-r²SCAN's and HISS's rest on an extended curve.", "HSE06": 0.0, "DD-r²SCAN": 0.03, "HISS": 0.02}, {"member": "Ga_Sn", "note": "Its own record has further notes. HSE06's, DD-r²SCAN's and r²SCAN's rest on an extended curve.", "HSE06": 0.04, "DD-r²SCAN": 0.0, "HISS": 0.0, "r²SCAN": 0.02}, {"member": "Y_Sn", "note": "HSE06's, DD-r²SCAN's and HISS's rest on an extended curve.", "HSE06": 0.07, "DD-r²SCAN": 0.0, "HISS": 0.01}, {"member": "Rh_Sn"}, {"member": "Pd_Sn"}, {"member": "Ag_Sn", "note": "HSE06's, DD-r²SCAN's, HISS's and r²SCAN's rest on an extended curve.", "r²SCAN": 0.02}, {"member": "Cd_Sn", "note": "Its own record has further notes.", "HSE06": 0.05, "r²SCAN": 0.01}, {"member": "In_Sn", "note": "HSE06's and DD-r²SCAN's rest on an extended curve.", "HSE06": 0.07, "DD-r²SCAN": 0.0, "HISS": 0.0}, {"member": "Au_Sn", "note": "Its own record has further notes. HSE06's, DD-r²SCAN's and HISS's rest on an extended curve."}, {"member": "Hg_Sn", "r²SCAN": 0.04}, {"member": "Bi_Sn"}]}]}